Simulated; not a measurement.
{"step": "Rh(hfac)(CO)2* → Rh(hfac)(CO)* + CO*", "covered_by": "O*, 12 in the cell, or 7.6 a nm²", "abbreviations": {"hfac": "hexafluoroacetylacetonate, C5HO2F6"}, "face": "Rh(111)", "about": "Part of a network of reactions for the thermal atomic layer deposition of Rh on itself. The slab was cut from the crystal at rev-vdW-DF2's lattice (a = 3.811 Å), and is 6.6 Å thick, with its lowest 50% of atoms held. In rev-vdW-DF2's tests of this slab with Cl, CO and an adatom, a finer k-mesh than the energies' moved an energy of adsorption by up to 0.01 eV (0.6%), a wider cell (where the site was the same) by 0.04 eV (2.1%), and more held layers by 0.06 eV (3.0%), where the percentages are of those energies' mean size. The clean slab has no moment in rev-vdW-DF2, but r²SCAN+rVV10 has a magnetic state that is 3 meV an atom lower, which isn't used.", "method": "Plane-wave PAW DFT in our DFT code. rev-vdW-DF2 made the structures and vibrations, from starts that learned potentials proposed, and r²SCAN+rVV10, optB88-vdW and RPBE are single points on those structures. optB88-vdW is close kin to rev-vdW-DF2, so their agreement shows little. RPBE has no dispersion, so it binds large fragments too weakly, to the slab and to each other. A star marks what is adsorbed. Energies are electronic, with no zero-point energy unless they say so. PET-MAD ran with D3 dispersion. The slab is Rh100, with its lowest 50 atoms held, in a cell of 1.57 nm² by 25 Å, with a dipole correction. Its k-mesh is 2×2 shifted for structures and 3×3 for energies, which are extrapolated from a Gaussian smearing of 0.2 eV. Each energy had a search for lower electronic states. rev-vdW-DF2's also tested for a magnet, and the other methods have spin only where it found one. In a bond or a structure the slab's atoms are marked (s) and the layer's (l), and z is from the slab's highest atom under the layer alone. Atoms count as bonded within 1.22 times the sum of their covalent radii plus 0.1 Å, and hollows of different stacking aren't told apart. Wavenumbers are with the slab held still, so by the reduced mass the stretch of a bond to one of its atoms is too low, by up to about half where that atom is much the lighter. The layer is held still too, so the stretch of a heavy atom's bond to one of its light atoms can be several times too low. The layer's copies are spectators, and whatever the equation names is added to them. Every structure has that same count, which stay whole on the slab but are arranged anew, and its energy is taken against the layer alone, as its own search arranged it, which needn't be the lowest way. What is added can squeeze the spectators into the rest of a small cell, which can cost more than on a wide face at this coverage. Only a metal atom that is added, bare or in a complex, may bond to spectators, and not if one of its ligands is their like. Any other bond to one counts as another species, and so as another step. Whether such a layer would form, or last at a process's temperature, isn't tested here. Each reactant and product is at its lowest found, in a cell of its own with the whole layer. But Rh(hfac)(CO)2* was sought by landing the free molecule, so a lower form may lie behind a barrier. A path may pass through such a form, and the values still count from the given one.", "the_layer_alone_in_rev-vdW-DF2": {"copies_by_their_bonds": {"O to 3 Rh": 12}}, "search": "The learned potential PET-MAD began 18 scans and 40 guesses with the bonds half made, tried tops in 64 further arrangements of the spectators, and refined the lowest. DFT tried 3 of its lowest paths, and a lower one may exist. Moves between sites, of the spectators too, are taken to be faster than the step.", "known_errors": ["Against 15 barriers of small molecules on Ru, Rh, Ir and NiAl, derived from measurements (three are those of functionals that match molecular beams, one of them RPBE), the mean absolute error was 0.41 eV (46% of the mean size) in rev-vdW-DF2, 0.50 (55%) in r²SCAN+rVV10, 0.35 (39%) in optB88-vdW and 0.16 (18%) in RPBE. On average rev-vdW-DF2 put the 7 from the gas 0.56 eV (77%) too low, the 5 splittings on the surface 0.29 eV (31%) too low and the 3 recombinations 0.28 eV (22%) too high. In rev-vdW-DF2, 29 differences between them of over 0.2 eV (0.87 on average) were 58% off, and 86% had the right sign. So rev-vdW-DF2 missed our pass mark (0.2 eV and 25%, with differences under 50% off and 85% right in sign). RPBE met it. Trends between faces are barely tested. No measured case had a halogen, a precursor or a large ligand, or was on Mo or a silicide.", "In all 26 whole reactions that were checked against tabulated enthalpies (of metal halides, carbonyls and RuO₄), all four methods put the way from the gaseous precursor to the film too far uphill, by a mean 1.6 to 1.9 eV a molecule (47% to 57% of the mean size). Their spread doesn't show this error, and how it's shared among the steps is unknown.", "That check is of clean faces. Among spectators only two values were checked, water's binding among O on Ru and CO's barrier to burning among O on Rh (with 0.44 of a layer, against the measured 0.5), and the mean absolute error was 0.18 eV (20% of the mean size) in rev-vdW-DF2, 0.33 (37%) in r²SCAN+rVV10, 0.18 (21%) in optB88-vdW and 0.27 (30%) in RPBE. These are too few for a pass.", "A lower arrangement may exist. A fragment that is no step's reactant has seldom had such a start.", "Of 161 random states and tops on covered faces, a search twice as long from another seed found one lower by over 0.1 eV for 29 (18%), by 1.12 eV at most, and only a higher one for 25. It found one for 1 of the 2 that had none.", "In 14 random cases with no spin in the narrower cells, VASP's r²SCAN+rVV10 gave the saddles' heights over their two ends within 0.008 eV of this program's on average (1.0% of their mean size), and 0.04 eV at worst."], "outcome": "The top is a saddle that was converged on DFT's forces, with a negative curvature along its mode. DFT relaxations from its two sides gave the structures before and after it. Those could stop at 0.05 eV/Å, so either may be a shelf and no true minimum.", "top_above_the_reactants_eV": {"covered": {"rev-vdW-DF2": 0.52, "r²SCAN+rVV10": 0.47, "optB88-vdW": 0.56, "RPBE": 0.63, "range": "0.16 eV, 29% of their mean size (0.09 eV without RPBE)"}, "clean": {"rev-vdW-DF2": 0.4, "r²SCAN+rVV10": 0.44, "optB88-vdW": 0.38, "RPBE": 0.27}}, "top_above_the_free_molecule_eV": {"covered": {"r²SCAN+rVV10": -2.01, "optB88-vdW": -1.52, "RPBE": 1.01, "signs": "differ, but only by RPBE's"}, "clean": {"rev-vdW-DF2": -2.98, "r²SCAN+rVV10": -3.82, "optB88-vdW": -3.04, "RPBE": -0.14}}, "rise_of_the_top_from_the_clean_face_eV": {"rev-vdW-DF2": 1.6, "r²SCAN+rVV10": 1.81, "optB88-vdW": 1.52, "RPBE": 1.15, "range": "0.66 eV, 43% of their mean size (0.29 eV without RPBE)", "signs": "agree"}, "entrance": "PET-MAD pressed the molecule through the layer onto the slab and lifted it off in several ways, and DFT relaxed only the highest point of the lowest one or two, with the height of its centre held and springs that keep its bonds from stretching far, which can raise it. A point whose layer then moved by over 0.8 Å is passed over, so the easiest way in may be lower. It lay 3.5 Å from the slab, and at -0.48 eV against the free molecule in rev-vdW-DF2. So no clear barrier over the gas was seen, but the potential may hide one further in.", "rates": {"about": "By transition-state theory, at kT/h over the highest in free energy of the top and the two sides, with no tunnelling, diffusion or count of equivalent paths. Where two fragments meet, a constant is per site, and is to be multiplied by both coverages. The adsorbate's atoms vibrate harmonically on a rigid slab, with imaginary modes and those under 50 cm⁻¹ raised to that, which understates the entropy of what is loosely bound. They leave out the layer's own vibrations and the entropy of its arrangements. The products apart have no energy here, so no rise to them is counted.", "°C": [200, 300, 400], "forward": {"rev-vdW-DF2_zero_point_change_to_the_top_eV": -0.03, "rev-vdW-DF2_prefactor_over_the_top_at_300_°C_per_s": "1.2e+13", "log10_rate_constant_per_s": {"rev-vdW-DF2": [7.8, 8.7, 9.4], "r²SCAN+rVV10": [8.4, 9.2, 9.8], "optB88-vdW": [7.4, 8.4, 9.2], "RPBE": [6.6, 7.8, 8.6], "range": [1.8, 1.4, 1.2], "range_without_RPBE": [1.0, 0.8, 0.6]}}, "from_the_gas": {"about": "Of an ideal gas that is trapped at every collision, and then either leaves or takes this step, on 15 sites a nm². It assumes a free way to where the path begins, which may be a ready hole in the layer, so the real chance may be orders of magnitude lower.", "collisions_per_site_and_s_at_10_Pa": [4200.0, 3800.0, 3500.0], "log10_chance_per_collision_if_the_way_in_is_free": {"rev-vdW-DF2": [0.0, 0.0, 0.0], "r²SCAN+rVV10": [0.0, 0.0, 0.0], "optB88-vdW": [0.0, 0.0, 0.0], "RPBE": [-17.2, -15.2, -13.7], "range": [17.2, 15.2, 13.7], "range_without_RPBE": [0.0, 0.0, 0.0]}}}, "in_rev-vdW-DF2": {"apart": {"Rh(hfac)(CO)2*": "Rh to 3 Rh; C to 1 Rh (×2)"}, "along_the_path": {"before": {"eV_against_the_top_on_the_structures_mesh": -0.36, "parting_Rh1–C2_Å": 2.04, "bonded": "Rh to 3 Rh; C to 1 Rh (×2)"}, "top": {"eV_against_the_top_on_the_structures_mesh": 0.0, "parting_Rh1–C2_Å": 2.76, "bonded": "Rh to 3 Rh; C to 2 Rh; C to 1 Rh"}, "after": {"eV_against_the_top_on_the_structures_mesh": -0.07, "parting_Rh1–C2_Å": 3.03, "bonded": "Rh to 3 Rh; C to 2 Rh; C to 1 Rh"}}, "at_the_top": {"bonds_to_the_slab_Å": {"Rh1–Rh(s)": [2.53, 2.69, 2.7], "C2–Rh(s)": [1.9, 2.41], "C4–Rh(s)": [2.0]}, "own_bonds_Å": {"C2–O3": 1.16, "Rh1–C4": 1.99, "C4–O5": 1.17, "Rh1–O6": 2.02, "O6–C7": 1.28, "C7–C8": 1.39, "C8–C10": 1.4, "Rh1–O11": 2.04, "C10–O11": 1.27, "C10–C12": 1.55, "C12–F13": 1.33, "C12–F14": 1.35, "C12–F15": 1.36, "C7–C16": 1.55, "C16–F17": 1.35, "C16–F18": 1.36, "C16–F19": 1.33}, "bader_charge_e": -0.12, "bader_charges_e": {"Rh1": 0.66, "C2": 0.89, "O3": -1.05, "C4": 0.88, "O5": -1.04, "O6": -1.03, "C7": 0.79, "C8": 0.01, "C10": 0.81, "O11": -1.01, "C12": 1.8, "F13": -0.62, "F14": -0.62, "F15": -0.61, "C16": 1.8, "F17": -0.62, "F18": -0.61, "F19": -0.62}, "work_function_eV": {"the_layer_alone": 6.37, "with_it": 6.23}, "wavenumbers_cm-1": "193i 20 31 38 45 47 51 66 74 82 84 101 139 144 173 181 211 221 228 237 253 260 315 344 353 394 402 407 436 464 488 500 505 512 577 580 663 687 720 738 799 804 931 1073 1081 1088 1117 1156 1157 1203 1275 1421 1515 1557 1870 1922 3128", "to_the_nearest_spectators_Å": ["O11–O(l) 2.86", "F19–O(l) 2.89", "C7–O(l) 2.91"], "structure_Å": "Rh1 0.00 0.00 2.05; C2 -1.89 -1.97 1.65; O3 -2.13 -2.27 2.75; C4 1.49 -1.31 1.99; O5 2.10 -1.86 2.82; O6 -1.57 0.87 2.98; C7 -1.50 1.96 3.63; C8 -0.36 2.71 3.94; H9 -0.48 3.65 4.47; C10 0.93 2.23 3.71; O11 1.28 1.16 3.13; C12 2.10 3.08 4.26; F13 3.29 2.53 4.00; F14 2.06 4.32 3.71; F15 1.97 3.23 5.60; C16 -2.84 2.46 4.21; F17 -2.98 3.79 4.01; F18 -2.85 2.25 5.55; F19 -3.89 1.83 3.67; Rh(s) -1.34 -1.17 0.01; Rh(s) 1.34 -1.12 0.01; Rh(s) -0.03 1.15 -0.21; Rh(s) -2.65 -3.48 -0.07; O(l) 2.55 2.77 1.14; O(l) -4.15 0.48 1.13; O(l) -2.72 2.80 1.13"}}, "notes": ["In RPBE the reactant lies above the free molecule at this structure, so barriers and rates from that state mean little there."], "run_times": ["a search for a fragment's layers with the learned potential PET-MAD (133 atoms): 1,316 s on 16 vCPUs (AMD EPYC).", "anneals by molecular dynamics, and relaxations with a learned potential, and not DFT (112 atoms): 91 s on one shared H100.", "relaxations with a learned potential, and not DFT (112 atoms): 1 s on one shared H100.", "rev-vdW-DF2 relaxation of a slab in our DFT code, 5 runs (112 atoms): 83 to 147 s each on 16 vCPUs (AMD EPYC, Intel Xeon).", "rev-vdW-DF2 single point on a slab in our DFT code, with a search for lower electronic states, 3 runs (112 atoms): 50 to 795 s each on 16 vCPUs (AMD EPYC).", "a search for a fragment's poses with the learned potential PET-MAD (119 atoms): 3,265 s on 16 vCPUs (Intel Xeon).", "a search for a step's saddles with the learned potential PET-MAD, 2 runs (119 to 131 atoms): 1,345 to 1,770 s each on 16 vCPUs (AMD EPYC, Intel Xeon).", "a search for a fragment's poses among spectators with the learned potential PET-MAD (131 atoms): 2,274 s on 16 vCPUs (Intel Xeon).", "rev-vdW-DF2 search for a saddle and its ends in our DFT code, with the learned potential PET-MAD choosing the steps (131 atoms): 2,124 s on 16 vCPUs (Intel Xeon).", "r²SCAN+rVV10 single point on a slab in our DFT code, with a search for lower electronic states, 2 runs (112 to 131 atoms): 305 to 1,389 s each on 16 vCPUs (AMD EPYC, Intel Xeon).", "optB88-vdW single point on a slab in our DFT code, with a search for lower electronic states, 2 runs (112 to 131 atoms): 109 to 124 s each on 16 vCPUs (AMD EPYC).", "RPBE single point on a slab in our DFT code, with a search for lower electronic states, 2 runs (112 to 131 atoms): 99 to 186 s each on 16 vCPUs (AMD EPYC, Intel Xeon).", "a run of our DFT code that needed more memory (131 atoms): 1,005 s on 16 vCPUs (AMD EPYC).", "rev-vdW-DF2 single point on a slab in our DFT code, with a search for lower electronic states (131 atoms): 447 s on 32 vCPUs (AMD EPYC).", "rev-vdW-DF2 force constants of an adsorbate by finite differences in our DFT code, 4 runs (131 atoms): 1,365 to 4,196 s each on 16 vCPUs (AMD EPYC, Intel Xeon)."]}